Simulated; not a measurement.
{"formula": "MnPd12Cu6", "space_group": "R-3", "property": "Bader charges", "method": {"name": "r²SCAN, with Bader's analysis of the density", "program": "our DFT code", "known_error": "In our tests on over 100 crystals, our DFT code's and VASP's mean charges of an element differed by 0.01 e in the median, and by about 0.3 e at most, in perchlorates, where our DFT code's match a calculation with all the electrons."}, "notes": ["A Bader charge is not an oxidation state: in a salt it's usually smaller, and in an alloy it also counts how the atoms share the space.", "Our own script averages the atoms' charges, and gives any maximum of the density on a bond between two like atoms of a non-metal or metalloid to those atoms.", "Electrons between the atoms, as in an electride, count as an atom's unless the density has a maximum there.", "The remaining notes are on the crystal's structure and ground state.", "r²SCAN can give a metal moments that are too large, or that the real one lacks, and can choose the wrong order."], "structure": {"cell": {"a": 11.768, "c": 6.618}, "sites": [["Mn", "3a", 0, 0, 0], ["Pd", "18f", 0.0138, 0.1414, 0.6649], ["Pd", "18f", 0.0672, 0.5603, 0.6708], ["Cu", "18f", 0.0343, 0.2808, 0.3298]], "relaxed_in": "r²SCAN", "starting_structure": "a calculated one from the Alexandria database"}, "values": {"mean_charges_e": {"Mn": 0.98, "Pd": -0.21, "Cu": 0.25}, "mean_basin_volumes_Å3": {"Mn": 10.5, "Pd": 15.5, "Cu": 11.4}}, "ground_state": {"method": "r²SCAN", "program": "our DFT code", "energy_above_hull_meV_per_atom": 27, "magnetic_order": "antiferromagnetic"}, "run_times": {"this_property": ["Our DFT code, r²SCAN single point with Bader charges (38 atoms, 196 k-points, spin-polarised): 3.5 min on 16 vCPUs (Intel Xeon)."]}}